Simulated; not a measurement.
{"formula": "Ba2Cu2TeSF2", "space_group": "P4mm", "property": "Pockels effect", "method": {"name": "r²SCAN perturbation theory for χ⁽²⁾, the Raman tensors, the Born charges and the vibrations at Γ, in a clamped cell at 0 K and at low optical frequency", "program": "The DFT code, with our own scripts for combining those by Veithen, Gonze and Ghosez's formula", "known_error": "In our tests of χ⁽²⁾, from which the electrons' part follows, on 17 crystals with gaps over 1.5 eV in r²SCAN, a main entry was typically 15% from the one measured with infrared light and at worst 3 times it, in NaNO₂, and small entries were far rougher."}, "notes": ["The electrons' response keeps r²SCAN's own gap, which is about 1.5 eV on its k-mesh, though a mesh can miss the band edges. The electrons' part of r doesn't rest on the vibrations, and is given for its own best directions.", "Copper's filled 3d levels lie too high in r²SCAN, which often makes the gap far too narrow, so the electrons' response may be several times too large.", "The values leave out spin–orbit coupling.", "The remaining notes are on the crystal's structure and ground state.", "r²SCAN puts Cu's and Ag's filled d levels too high, so such a compound's gap is typically 0.6 to 1.1 eV too narrow, and can close."], "structure": {"cell": {"a": 4.242, "c": 9.36}, "sites": [["Ba", "1a", 0, 0, 0], ["Ba", "1b", 0.5, 0.5, 0.3331], ["Cu", "2c", 0.5, 0, 0.7016], ["Te", "1a", 0, 0, 0.5314], ["S", "1b", 0.5, 0.5, 0.8347], ["F", "2c", 0.5, 0, 0.1684]], "relaxed_in": "r²SCAN", "starting_structure": "a calculated one from the Open Quantum Materials Database"}, "values": {"largest_r_pm_per_V": null, "largest_n3r_pm_per_V": null, "largest_n3r_over_the_permittivity_along_the_field_pm_per_V": null, "largest_electrons_part_pm_per_V": 0.7, "refractive_indices_for_light_polarised": {"across c": 2.491, "along c": 2.088}}, "ground_state": {"method": "r²SCAN", "program": "dft", "energy_above_hull_meV_per_atom": 20, "magnetic_order": "none"}, "notes_on_the_results": {"notes": ["No r is given. A vibration at Γ is imaginary, at 31i cm⁻¹, so in r²SCAN the crystal would distort, unless zero-point motion or heat holds it. The ions' response is given only at a minimum. That vibration's kinetic energy is 84% Cu and 10% Te. Moving the atoms along the vibration at 31i cm⁻¹ would lower the space group to Cm or Pm, or further, depending on how its components are combined."]}, "run_times": {"this_property": ["r²SCAN DFPT Raman tensors and χ⁽²⁾ with their ground state (8 atoms, 108 k-points, 324-point k-mesh for the density and further k-points of its own for the field's response): 3.4 min on 16 vCPUs (AMD EPYC).", "r²SCAN DFPT Γ-point phonons, permittivity and Born charges with their ground state (8 atoms, 100 k-points, further k-points of its own for the field's response): 30 s on 16 vCPUs (AMD EPYC).", "r²SCAN DFPT Γ-point phonons with their ground state (8 atoms, 384 k-points): 48 s on 16 vCPUs (AMD EPYC).", "Together these used 75 vCPU-minutes."]}}